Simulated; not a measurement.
{"formula": "Sc2ZrGa", "space_group": "P4/mmm", "property": "electric field gradients and quadrupole couplings", "method": {"name": "r²SCAN", "program": "dft", "known_error": "In our tests on 74 crystals, none a known magnet or with a U, 83 quadrupole couplings lay typically 10% from the measured ones, but small ones can be far off, and in four salts with nearly degenerate d orbitals Fe's Mössbauer splittings were mostly 1.6 to 3 times too large."}, "notes": ["The gradients are for atoms at rest. Vzz is the tensor's principal value of largest size. A coupling is the size of eQVzz/h, for the isotope's tabulated quadrupole moment Q (Stone, IAEA, INDC(NDS)-0833, 2021).", "The gradients are those of the magnetic state, whose order, uneven filling of the orbitals or slight distortion can give a site a gradient or an asymmetry that the structure's symmetry forbids. Where it makes a site's atoms differ, the largest is given. An NQR line leaves out the hyperfine field of that order, which would split it.", "The remaining notes are on the crystal's structure and ground state.", "r²SCAN can give a metal moments that are too large, or that the real one lacks, and can choose the wrong order."], "caution": "Some of these results are doubtful; see the notes after them.", "values": {"sites": {"Sc": {"Vzz_1e21_V_per_m2": 1.46, "asymmetry": 0.55, "isotope": "45Sc", "quadrupole_coupling_size_MHz": 7.79, "highest_NQR_line_MHz": 1.62}, "Zr": {"Vzz_1e21_V_per_m2": -1.24, "asymmetry": 0.0, "isotope": "91Zr", "quadrupole_coupling_size_MHz": 5.27, "highest_NQR_line_MHz": 1.58}, "Ga": {"Vzz_1e21_V_per_m2": 1.17, "asymmetry": 0.0, "Vzz_axis": "along c", "isotope": "69Ga", "quadrupole_coupling_size_MHz": 4.86, "highest_NQR_line_MHz": 2.43}}}, "structure": {"cell": {"a": 4.351, "c": 4.429}, "sites": [["Sc", "2e", 0, 0.5, 0.5], ["Zr", "1a", 0, 0, 0], ["Ga", "1c", 0.5, 0.5, 0]], "relaxed_in": "r²SCAN", "starting_structure": "a calculated one from the Alexandria database"}, "ground_state": {"method": "r²SCAN", "program": "dft", "energy_above_hull_meV_per_atom": 89, "magnetic_order": "ferromagnetic", "kind_of_order_is_decided_in_this_method": false}, "notes_on_the_results": {"notes": ["By Löwdin's projections, Ga's p orbital along the axis of Vzz holds 0.97 electrons, and the two across it 0.96 each on average. These counts move charge from anions to cations, so they compare only between sites with like neighbours, and to about 0.03 electron. In our tests an imbalance of under 0.2 electron followed the gradient poorly.", "At Sc and Zr, a coarser mesh of k-points may change the gradient by up to a quarter, or by 0.04 × 10²¹ V/m² where it is small.", "The remaining notes are on the crystal's structure and ground state.", "The magnetic order is undecided, since the lowest states are too close to rank with confidence."]}, "run_times": {"this_property": ["r²SCAN single point with electric field gradients, 4 runs (4 atoms, spin-polarised): from 72 s to 3.5 min (both of those: 4,704 k-points) on 16 vCPUs (Intel Xeon), summing to 10 min.", "r²SCAN single point (4 atoms, 3,200 k-points, spin-polarised): 75 s on 16 vCPUs (Intel Xeon).", "Together these used 3.1 vCPU-hours."]}}